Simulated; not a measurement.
{"formula": "Cs3RbH4", "space_group": "I4/mmm", "property": "band gap", "method": {"name": "HSE06, without phonons or spin–orbit coupling, but for the values that name the coupling", "program": "dft", "known_error": "In our tests on 150 semiconductors to which it gave 1 to 4 eV, HSE06 missed the measured gap by 0.3 eV on average, and was up to about 1 eV too narrow in ionic ones."}, "notes": ["Coordinates of k are in the reciprocal axes of the conventional cell."], "structure": {"cell": {"a": 6.217, "c": 12.435}, "sites": [["Cs", "2a", 0, 0, 0], ["Cs", "4d", 0, 0.5, 0.25], ["Rb", "2b", 0, 0, 0.5], ["H", "4c", 0, 0.5, 0], ["H", "4e", 0, 0, 0.2613]], "relaxed_in": "r²SCAN+rVV10", "starting_structure": "a calculated one from the Alexandria database"}, "values": {"band_gap_eV": 3.15, "gap_type": "direct", "valence_top_at": "zone-boundary point k = (0.5, 0.5, 0)", "conduction_bottom_at": "zone-boundary point k = (0.5, 0.5, 0)", "least_direct_gap_eV": 3.15, "band_gap_with_spin_orbit_eV": 3.14}, "ground_state": {"method": "r²SCAN+rVV10", "program": "dft", "energy_above_hull_meV_per_atom": 11, "band_gap_eV": 2.47, "magnetic_order": "none"}, "notes_on_the_results": {"notes": ["The gap with spin–orbit coupling is HSE06's, less the 0.01 eV that the coupling takes from the gap in r²SCAN on this structure."]}, "run_times": {"this_property": ["HSE06 single point with band energies (8 atoms, 75 k-points, bands at 2 k-points): 10 s on 16 vCPUs (AMD EPYC).", "r²SCAN single point, 2 runs (8 atoms): 6 s (36 k-points) and 9 s (144 k-points) on 4 vCPUs (AMD EPYC).", "r²SCAN single point with band energies, 3 runs (8 atoms, 36 k-points): from 6 s (bands at 13 k-points) to 10 s (bands at 49 k-points) on 4 vCPUs (AMD EPYC), summing to 23 s.", "r²SCAN+SOC single point with band energies (8 atoms, 36 k-points, with a search for the band edges over many further k-points): 9 s on 16 vCPUs (AMD EPYC).", "Together these used 7.6 vCPU-minutes.", "Of these, the runs added for a study of the band edges with spin–orbit coupling (methods run: r²SCAN, r²SCAN+SOC) used 4.9 vCPU-minutes.", "A calculation may also rest on runs that weren't added for it."]}}